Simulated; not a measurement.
{"formula": "BaZnSe2", "space_group": "Pmc2_1", "property": "spin–orbit splittings at the band edges", "method": {"name": "r²SCAN with spin–orbit coupling", "program": "dft", "known_error": "In our tests on 11 semiconductors with no atom heavier than tellurium, r²SCAN's split-off energies were typically 5% under the measured ones (in Carrier and Wei, arXiv:cond-mat/0403409), while its gaps are usually too narrow, and its spin splittings have had only one test against measurement (Sakano et al., arXiv:1205.3005)."}, "notes": ["The bands, and so the gap, were made self-consistent with spin–orbit coupling, with no atom moved.", "The remaining notes are on the crystal's structure and ground state.", "The gap in r²SCAN+rVV10 is typically 20 to 30% too narrow, by our tests."], "caution": "Some of these results are doubtful; see the notes after them.", "values": {"r²SCAN_gap_without_the_coupling_eV": 1.54, "r²SCAN_gap_with_the_coupling_eV": 1.44, "valence_top_at": "Γ", "conduction_bottom_at": "Γ", "valence_spin_splitting_meV": 0, "valence_spin_splitting_coefficient_α_eV_Å": 0.06, "conduction_spin_splitting_meV": 0, "conduction_spin_splitting_coefficient_α_eV_Å": "under 0.05"}, "structure": {"cell": {"a": 4.268, "b": 14.459, "c": 7.458}, "sites": [["Ba", "2a", 0, 0.0986, 0], ["Ba", "2a", 0, 0.3903, 0.2719], ["Zn", "2b", 0.5, 0.1814, 0.5204], ["Zn", "2b", 0.5, 0.3855, 0.7269], ["Se", "2a", 0, 0.2925, 0.7023], ["Se", "2b", 0.5, 0.0479, 0.6883], ["Se", "2b", 0.5, 0.2268, 0.2229], ["Se", "2b", 0.5, 0.4842, -0.0015]], "relaxed_in": "r²SCAN+rVV10", "starting_structure": "a guess, made by putting other elements into another crystal's structure, and relaxing or resizing it with learned potentials"}, "ground_state": {"method": "r²SCAN+rVV10", "program": "dft", "energy_above_hull_meV_per_atom": 94, "magnetic_order": "none"}, "notes_on_the_results": {"notes": ["Without the coupling, the valence edge at Γ has three levels within 139 meV. With it, the second pair of levels there lies 61 meV lower than the first, and the third 391 meV lower. The closest fit to one threefold level has a split-off energy of 347 meV. That doesn't count as a value, since without the coupling another level lies only 235 meV beyond them, and may be among those pairs.", "Without the coupling, the conduction edge isn't a threefold level that lies clear of the other bands, so it gets no split-off energy.", "Spins at the valence edge: the band's two branches lie within 1 meV of each other. Near Γ they part by 2αk, with a linear coefficient α of 0.06 eV Å along [0 1 0], under 0.05 along [1 0 0], and next to nothing at right angles to both. The spins mix Rashba's pattern with Dresselhaus's. Their component along any one axis makes up at most 86% of their squared length, with each direction of k weighted by its splitting squared. But the spin–orbit field that splits the branches keeps less to one axis than the spins do, since they follow it more fully along some axes than along others. The field's share, which is the largest α² over the sum of α² along α's three principal axes, is 68%, and counts as the overall share. Rashba's pattern makes up 85% of the spins' squared length, with the same weights.", "Spins at the conduction edge: the band's two branches lie within 1 meV of each other. Near Γ they have no splitting that is linear in k, or one with a coefficient under 0.05 eV Å. The fit gives about 0.015, which is too small to be resolved here."]}, "run_times": {"this_property": ["r²SCAN single point, 2 runs (16 atoms): 13 s (24 k-points) and 31 s (84 k-points) on 4 vCPUs (AMD EPYC).", "r²SCAN single point with band energies (16 atoms, 24 k-points, bands at 44 k-points): 15 s on 16 vCPUs (AMD EPYC).", "r²SCAN single point with band energies (16 atoms, 24 k-points, bands at 4 k-points): 13 s on 4 vCPUs (AMD EPYC).", "r²SCAN+SOC single point with band energies (16 atoms, 24 k-points, with a search for the band edges over many further k-points): 2.3 min on 16 vCPUs (AMD EPYC).", "Together these used 44 vCPU-minutes."]}}